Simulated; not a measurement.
{"formula": "Ag2Zn2Ga", "space_group": "P4/mbm", "property": "optical response and colour of a metal", "method": {"name": "r²SCAN", "program": "dft", "known_error": "In our tests on 21 metals, its reflectance near 633 nm missed the measured one by 4 percentage points in the median, but by 19 to 28 in copper, TiN and AuAl₂, and in an earlier test by 38 in VN."}, "notes": ["The spectrum is that of independent particles, without local fields or spin–orbit coupling. The free electrons' damping isn't calculated, but taken as 0.1 eV. The transitions between bands are smeared by 0.1 eV, and their lifetimes, which would smooth peaks and dips, are left out.", "A reflectance is a flat surface's at normal incidence, and the colour is that of its mirror reflection in daylight. They and ε are means over polarisations. The film is free-standing and has that mean ε, and the sunlight is AM1.5G. The sphere is far smaller than the wavelength, and a value for a range is a mean over photon energy.", "r²SCAN puts the filled d bands of Ag too high, so any transitions from them begin too low, in a true metal by some tenths of an eV.", "The lowest plasmon is taken as the first energy at which ε₁ rises through zero with an ε₂ under 2, or under 5 if that zero is sharp. The strongest peak of energy loss can lie far higher. Over 8 eV ε₁ often grazes zero, so the plasmon can be many eV wide, and another zero could have counted. Its energy hasn't been tested against measurement."], "structure": {"cell": {"a": 7.832, "c": 2.779}, "sites": [["Ag", "4g", 0.1278, 0.6278, 0], ["Zn", "4h", 0.3288, 0.8288, 0.5], ["Ga", "2a", 0, 0, 0]], "relaxed_in": "r²SCAN", "starting_structure": "a calculated one from the Alexandria database"}, "values": {"unscreened_plasma_energy_of_free_electrons_eV": 6.87, "least_unscreened_plasma_energy_over_polarisations_eV": 6.56, "polarisation_of_plasmon_and_onset": "along c", "lowest_plasmon_eV": 10.47, "interband_onset_eV": null, "reflectance_percent": {"450 nm": 80, "550 nm": 82, "633 nm": 84, "650 nm": 85}, "permittivity_at_633_nm": {"ε1": -31, "ε2": 19}, "interband_ε2": {"0.5 eV": 99, "0.75 eV": 75, "1 eV": 85, "1.25 eV": 61, "1.5 eV": 42, "2 eV": 17, "3 eV": 7.1, "5 eV": 2.5}, "plasmonic_quality_−ε1/ε2_at_633_nm": 1.7, "colour_CIELAB": {"L*": 93, "a*": 0, "b*": 2, "C*": 2}, "sunlight_absorbed_by_an_opaque_piece_percent": 17, "daylight_through_a_10_nm_film_percent": 17, "width_of_hyperbolic_range_eV": 0.0, "absorption_of_a_small_sphere_in_water_um2_per_um3": {"400 to 700 nm": 7.8, "700 to 1350 nm": 1.6}, "mean_interband_ε2_from_800_to_2500_nm": 71}, "ground_state": {"method": "r²SCAN", "program": "dft", "energy_above_hull_meV_per_atom": 119, "magnetic_order": "none"}, "notes_on_the_results": {"notes": ["The free electrons' plasma energy is 6.87 eV (6.6 across c and 7.5 along c). The plasmon is given for light polarised along c, where the crystal conducts best. With the transitions between bands, the lowest plasmon lies at 10.47 eV, where that polarisation's ε₁ rises through zero and ε₂, with the free electrons' part, is 1.3.", "For light polarised along c, the ε₂ of the transitions between bands is already over 1 at 0.3 eV, the lowest energy that is looked at, so no onset is given. A clear window, in which it stays under 1 just above the plasmon, is looked for only where the plasmon lies under 5 eV.", "At 633 nm, depending on the polarisation, it reflects 83% across c and 86% along c, a contrast of 2 points by the unrounded values.", "The absorption of a small sphere of it in water has no strong, clear peak between 0.5 and 5 eV, but rises to 208 μm² per μm³ by 5 eV. The sphere's plasmon needs ε₁ near −3.5 and a small ε₂."]}, "run_times": {"this_property": ["r²SCAN single point with independent-particle optics (10 atoms, 352 k-points, 176-point k-mesh for the optics, 129 bands, k·p interpolation between the k-points): 2.1 min on 4 vCPUs (Intel Xeon)."]}}